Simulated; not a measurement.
{"formula": "RuRh4Al5", "space_group": "P4/mmm", "property": "plasma frequency and Fermi velocity", "method": {"name": "r²SCAN", "program": "The DFT code and BoltzTraP2 26.3.1", "known_error": "In our tests on 28 metals, its plasma frequencies missed the measured ones by 13% in the median and were mostly too high, most of all in the magnets Fe and FeSn, at 1.7 and 2.6 times the measured."}, "notes": ["BoltzTraP2 interpolated the bands from 390 irreducible k-points. The sums over the Fermi surface are at 300 K, without spin–orbit coupling. The plasma frequency is Drude's, unscreened. All electrons are taken to have one mean free path λ, which isn't calculated. Correlations that make electrons heavier are left out."], "structure": {"cell": {"a": 2.981, "c": 14.854}, "sites": [["Ru", "1a", 0, 0, 0], ["Rh", "2g", 0, 0, 0.2012], ["Rh", "2g", 0, 0, 0.4003], ["Al", "1d", 0.5, 0.5, 0.5], ["Al", "2h", 0.5, 0.5, 0.0957], ["Al", "2h", 0.5, 0.5, 0.2981]], "relaxed_in": "r²SCAN", "starting_structure": "a calculated one from the Open Quantum Materials Database"}, "values": {"plasma_frequency_eV": 4.35, "rms_fermi_velocity_1e5_m_per_s": 6.59, "resistivity_times_mean_free_path_1e-16_ohm_m2": 20.1, "lowest_plasma_frequency_eV": 4.12, "highest_plasma_frequency_eV": 4.46, "resistivity_times_mean_free_path_along_best_axis_1e-16_ohm_m2": 18.6, "resistivity_times_mean_free_path_along_worst_axis_1e-16_ohm_m2": 24.1}, "ground_state": {"method": "r²SCAN", "program": "dft", "energy_above_hull_meV_per_atom": 16, "magnetic_order": "none"}, "notes_on_the_results": {"notes": ["The plasma frequency is 4.46 eV in the ab plane and 4.12 along c, with a root mean square of 4.35. On their own k-mesh, these sums have 0.22 states per eV and atom at the Fermi level.", "The resistivity times λ is 18.6 × 10⁻¹⁶ Ω m² in the ab plane and 24.1 along c, with a harmonic mean of 20.1."]}, "run_times": {"this_property": ["r²SCAN single point with band energies (10 atoms, 507 k-points, bands at 77 k-points): 14 s on 4 vCPUs (AMD EPYC).", "r²SCAN single point with band energies, 4 runs (10 atoms, 507 k-points): from 9 s (bands at 156 k-points) to 17 s (bands at 320 k-points) on 16 vCPUs (AMD EPYC), summing to 48 s.", "BoltzTraP2, band interpolation and Boltzmann transport, 3 runs (10 atoms, 12 bands): from 16 s (390 irreducible k-points) to 19 s (77 irreducible k-points) on 4 vCPUs (AMD EPYC), summing to 52 s.", "Together these used 17 vCPU-minutes."]}}